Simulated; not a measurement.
{"formula": "Rb3Na3CaBr8", "space_group": "R-3m", "property": "effective masses", "method": {"name": "r²SCAN+rVV10 without spin–orbit coupling or phonons, as the bare bands' conductivity masses, averaged over each edge's carriers at 300 K", "program": "The DFT code and BoltzTraP2 26.3.1", "known_error": "We have no test on bands as narrow as its holes', whose masses depend strongly on the functional, and whose real carriers often hop as small polarons, while in our tests the electrons' masses of 12 semiconductors were 8% off HSE06's."}, "notes": ["A carrier's mass is the harmonic mean over directions.", "The distance to the next band is the least at one k-point, among the states within 0.1 eV of the edge.", "Spin–orbit coupling splits a degenerate valence top, and can make the holes' density-of-states mass lighter.", "The remaining notes are on the crystal's structure and ground state.", "The gap of a halide in r²SCAN+rVV10 is typically 25 to 35% too narrow, by our tests."], "values": {"electron_mass_mₑ": 0.39, "electron_masses_by_direction_mₑ": {"in the ab plane": 0.39, "along c": 0.37}, "electron_density_of_states_mass_mₑ": 0.38, "effective_density_of_conduction_states_at_300_K_per_cm3": 5.9e+18, "conduction_bottom_at": "Γ", "distance_to_the_next_conduction_band_eV": 0.83, "hole_mass_mₑ": 3.6, "hole_masses_by_direction_mₑ": {"in the ab plane": 2.9, "along c": 7.2}, "hole_density_of_states_mass_mₑ": 5.8, "effective_density_of_valence_states_at_300_K_per_cm3": 3.5e+20, "valence_top_at": "Γ", "distance_to_the_next_valence_band_eV": 0.0}, "structure": {"cell": {"a": 8.656, "c": 23.414}, "sites": [["Rb", "9d", 0.5, 0, 0.5], ["Na", "9e", 0.5, 0, 0], ["Ca", "3a", 0, 0, 0], ["Br", "6c", 0, 0, 0.2636], ["Br", "18h", 0.1618, 0.8382, 0.0683]], "relaxed_in": "r²SCAN+rVV10", "starting_structure": "a calculated one from the Alexandria database"}, "ground_state": {"method": "r²SCAN+rVV10", "program": "dft", "energy_above_hull_meV_per_atom": 35, "magnetic_order": "none"}, "notes_on_the_results": {"notes": ["Two bands meet at the valence top, to within 5 meV."]}, "run_times": {"this_property": ["r²SCAN+rVV10 single point with band energies, 5 runs (15 atoms, 25 k-points): from 9 s (bands at 19 k-points) to 49 s (bands at 320 k-points) on 16 vCPUs (Intel Xeon), summing to 2.1 min.", "r²SCAN+rVV10 single point with band energies (15 atoms, 25 k-points, bands at 3 k-points): 10 s on 4 vCPUs (Intel Xeon).", "BoltzTraP2, band interpolation and Boltzmann transport (15 atoms, 11 bands, 188 irreducible k-points): 8 s on 4 vCPUs (Intel Xeon).", "Together these used 35 vCPU-minutes."]}}